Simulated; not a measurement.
{"formula": "Ba3Ta2Se9", "space_group": "P2_1/c", "property": "the gap and the moments in a hybrid functional", "method": {"name": "a hybrid functional, starting from the crystal as relaxed in r²SCAN+rVV10", "program": "dft", "settings": {"hybrid": "PBE0"}, "run_in": "PBE0", "as_run": ["The DFT code calculated the crystal as relaxed in r²SCAN+rVV10, with no atom moved, in PBE0, which has 25% exact exchange at every range, with the rest of exchange and correlation from PBE."], "in_general": "Bands and any moments are made self-consistent in the hybrid from the ground state's magnetic order, with atoms held and without spin–orbit coupling. The less a crystal screens, the more exact exchange it needs. In our tests against 125 nonmagnetic solids' measured gaps, HSE06 was mostly nearer where PBE0 gave under 5 eV, which averaged 0.5 too wide. PBE0 was nearer above. Beyond 6.5 eV both fell short. The DFT code gives the levels and the moments, and our own scripts find the band edges among them."}, "notes": ["The DFT code calculated the crystal as relaxed in r²SCAN+rVV10, with no atom moved, in PBE0, which has 25% exact exchange at every range, with the rest of exchange and correlation from PBE."], "values": {"band_gap_by_PBE0_in_eV": 2.58}, "structure": {"cell": {"a": 7.366, "b": 12.394, "c": 17.605, "beta": 97.38}, "sites": [["Ba", "4e", 0.2381, 0.0871, 0.0848], ["Ba", "4e", 0.2475, 0.0638, 0.4175], ["Ba", "4e", 0.2505, 0.7477, 0.7472], ["Ta", "4e", 0.2163, 0.0624, 0.8508], ["Ta", "4e", 0.2757, 0.0682, 0.6527], ["Se", "4e", -0.0006, 0.0232, 0.2501], ["Se", "4e", 0.0073, 0.652, 0.5808], ["Se", "4e", 0.0084, 0.1932, 0.6175], ["Se", "4e", 0.195, 0.5841, 0.0703], ["Se", "4e", 0.2467, 0.2304, 0.7553], ["Se", "4e", 0.3185, 0.5787, 0.4385], ["Se", "4e", 0.4624, 0.21, 0.8798], ["Se", "4e", 0.4954, 0.5136, 0.2566], ["Se", "4e", 0.4897, 0.1611, 0.5816]], "relaxed_in": "r²SCAN+rVV10", "starting_structure": "a measured one from the Crystallography Open Database"}, "notes_on_the_results": {"notes": ["Band gap (PBE0): 2.58 eV, direct, at Γ. r²SCAN+rVV10's own gap is 1.51 eV, and direct."]}, "run_times": {"this_calculation": ["PBE0 single point with band energies (56 atoms, 4 k-points, bands at 2 k-points): 2.8 min on 32 vCPUs (Intel Xeon)."]}}